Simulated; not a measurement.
{"formula": "HgIn4P4S", "space_group": "R3m", "property": "band gap", "method": {"name": "HSE06, without phonons or spin–orbit coupling, but for the values that name the coupling", "program": "dft", "known_error": "In our tests on 150 semiconductors to which it gave 1 to 4 eV, HSE06 missed the measured gap by 0.3 eV on average, and was up to about 1 eV too narrow in ionic ones."}, "notes": ["The change that spin–orbit coupling makes to the gap is from HSE06 made self-consistent with it."], "structure": {"cell": {"a": 4.159, "c": 51.093}, "sites": [["Hg", "3a", 0, 0, 0], ["In", "3a", 0, 0, 0.1974], ["In", "3a", 0, 0, 0.3976], ["In", "3a", 0, 0, 0.5969], ["In", "3a", 0, 0, 0.7975], ["P", "3a", 0, 0, 0.0481], ["P", "3a", 0, 0, 0.2474], ["P", "3a", 0, 0, 0.4477], ["P", "3a", 0, 0, 0.8475], ["S", "3a", 0, 0, 0.6455]], "relaxed_in": "r²SCAN+rVV10", "starting_structure": "a calculated one, made by putting other elements into a structure from the Materials Project or the Crystallography Open Database and relaxing it with the learned potential PET-OMat"}, "values": {"band_gap_eV": 1.17, "gap_type": "direct", "valence_top_at": "Γ", "conduction_bottom_at": "Γ", "least_direct_gap_eV": 1.17, "band_gap_with_spin_orbit_eV": 1.13, "least_direct_gap_with_spin_orbit_eV": 1.13}, "ground_state": {"method": "r²SCAN+rVV10", "program": "dft", "energy_above_hull_meV_per_atom": 26, "band_gap_eV": 0.77, "band_gap_with_spin_orbit_eV": 0.73, "magnetic_order": "none"}, "run_times": {"this_property": ["HSE06 single point with band energies (10 atoms, 100 k-points, bands at 1 k-point): 85 s on 16 vCPUs (AMD EPYC).", "HSE06 single point (10 atoms, 16 k-points): 14 s on 16 vCPUs (AMD EPYC).", "HSE06+SOC single point (10 atoms, 16 k-points): 48 s on 16 vCPUs (AMD EPYC).", "Together these used 39 vCPU-minutes."]}}